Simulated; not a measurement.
{"formula": "V5MoMn4", "space_group": "P4/mmm", "property": "plasma frequency and Fermi velocity", "method": {"name": "r²SCAN", "program": "The DFT code and BoltzTraP2 26.3.1", "known_error": "In our tests on 28 metals, its plasma frequencies missed the measured ones by 13% in the median and were mostly too high, most of all in the magnets Fe and FeSn, at 1.7 and 2.6 times the measured."}, "notes": ["BoltzTraP2 interpolated the bands from 1380 irreducible k-points. The sums over the Fermi surface are at 300 K, without spin–orbit coupling. The plasma frequency is Drude's, unscreened. All electrons are taken to have one mean free path λ, which isn't calculated. Correlations that make electrons heavier are left out.", "These are the figures of the magnetic order that is given, and can change much with that order.", "The remaining notes are on the crystal's structure and ground state.", "r²SCAN can give a metal moments that are too large, or that the real one lacks, and can choose the wrong order.", "r²SCAN's large moments on V made several metals' volumes over 5% too large in our tests."], "values": {"plasma_frequency_eV": 3.26, "rms_fermi_velocity_1e5_m_per_s": 3.57, "resistivity_times_mean_free_path_1e-16_ohm_m2": 19.0, "lowest_plasma_frequency_eV": 0.93, "highest_plasma_frequency_eV": 3.94, "resistivity_times_mean_free_path_along_best_axis_1e-16_ohm_m2": 13.3, "resistivity_times_mean_free_path_along_worst_axis_1e-16_ohm_m2": 130}, "structure": {"cell": {"a": 3.004, "c": 14.924}, "sites": [["V", "1a", 0, 0, 0], ["V", "2g", 0, 0, 0.199], ["V", "2g", 0, 0, 0.398], ["Mo", "1d", 0.5, 0.5, 0.5], ["Mn", "2h", 0.5, 0.5, 0.0989], ["Mn", "2h", 0.5, 0.5, 0.2956]], "relaxed_in": "r²SCAN", "starting_structure": "a calculated one from the Alexandria database"}, "ground_state": {"method": "r²SCAN", "program": "dft", "energy_above_hull_meV_per_atom": 16, "magnetic_order": "antiferromagnetic"}, "notes_on_the_results": {"notes": ["The plasma frequency is 3.94 eV in the ab plane and 0.93 along c, with a root mean square of 3.26. On their own k-mesh, these sums have 0.43 states per eV and atom at the Fermi level.", "The resistivity times λ is 13.3 × 10⁻¹⁶ Ω m² in the ab plane and 130 along c, with a harmonic mean of 19.0."]}, "run_times": {"this_property": ["r²SCAN single point with band energies, 14 runs (20 atoms, 338 k-points, spin-polarised): from 50 s (bands at 120 k-points) to 2.0 min (bands at 320 k-points) on 16 vCPUs, summing to 19 min.", "BoltzTraP2, band interpolation and Boltzmann transport, 5 runs (20 atoms, 32 bands): from 6 s (45 irreducible k-points) to 30 s (1,380 irreducible k-points) on 4 vCPUs (AMD EPYC), summing to 60 s.", "Together these used 5.2 vCPU-hours."]}}